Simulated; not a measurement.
{"formula": "Ba5Al3F19", "space_group": "I4/m", "property": "dielectric response", "method": {"name": "r²SCAN perturbation theory, at 0 K", "program": "dft", "known_error": "In our tests against measurements, in r²SCAN, electronic permittivities of main-group and closed-shell compounds were typically 4% too high (65 crystals)."}, "notes": ["The indices and the reflectance, at normal incidence, hold well below the gap and above the vibrations, and the polarisability is by Clausius and Mossotti's relation. A single permittivity is a mean over directions, and the single index and the reflectance follow from the mean electronic permittivity. The principal indices are listed lowest first, and the birefringence is their spread.", "Tensors have x along a and y in the plane of a and b, and a Born tensor is that of the atom at its site's listed position, with a row for each direction of the field. An element's sites are numbered in the structure's order.", "The listed frequencies are harmonic, at Γ and transverse, with each degenerate set given once, and a negative one is imaginary. Stability away from Γ wasn't calculated.", "The remaining notes are on the crystal's structure and ground state.", "The gap of a halide in r²SCAN is typically 25 to 35% too narrow, by our tests."], "structure": {"cell": {"a": 14.568, "c": 7.481}, "sites": [["Ba", "4d", 0, 0.5, 0.25], ["Ba", "8h", 0.0542, 0.2138, 0], ["Ba", "8h", 0.26, 0.4136, 0], ["Al", "4e", 0, 0, 0.2533], ["Al", "8h", 0.1775, 0.6579, 0], ["F", "2a", 0, 0, 0], ["F", "2b", 0, 0, 0.5], ["F", "8h", 0.0754, 0.3833, 0], ["F", "8h", 0.1232, 0.5471, 0], ["F", "8h", 0.233, 0.2339, 0], ["F", "16i", 0.0497, 0.8884, 0.2413], ["F", "16i", 0.0949, 0.6956, 0.1688], ["F", "16i", 0.114, 0.2432, 0.3338]], "relaxed_in": "r²SCAN", "starting_structure": "a calculated one from the Materials Project"}, "values": {"static_permittivity": null, "electronic_permittivity": 2.24, "ionic_permittivity": null, "refractive_index": 1.5, "principal_refractive_indices": [1.496, 1.496, 1.501], "birefringence": 0.005, "reflectance_below_the_gap": 0.04, "electronic_polarisability_Å3_per_formula_unit": 27.8, "static_permittivity_tensor": null, "electronic_permittivity_tensor": [[2.24, 0, 0], [0, 2.24, 0], [0, 0, 2.25]], "born_charges_e": [{"site": "Ba1", "mean": 2.63, "tensor": [[2.47, 0.01, 0], [-0.01, 2.47, 0], [0, 0, 2.94]]}, {"site": "Ba2", "mean": 2.63, "tensor": [[2.53, 0.07, 0], [0.1, 2.73, 0], [0, 0, 2.63]]}, {"site": "Ba3", "mean": 2.62, "tensor": [[2.64, -0.08, 0], [-0.04, 2.52, 0], [0, 0, 2.71]]}, {"site": "Al1", "mean": 2.96, "tensor": [[2.96, 0.07, 0], [-0.07, 2.96, 0], [0, 0, 2.96]]}, {"site": "Al2", "mean": 2.94, "tensor": [[3.0, 0.14, 0], [0.03, 2.94, 0], [0, 0, 2.87]]}, {"site": "F1", "mean": -1.17, "tensor": [[-0.95, -0.01, 0], [0.01, -0.95, 0], [0, 0, -1.6]]}, {"site": "F2", "mean": -1.09, "tensor": [[-0.77, -0.02, 0], [0.02, -0.77, 0], [0, 0, -1.73]]}, {"site": "F3", "mean": -1.28, "tensor": [[-1.2, 0.05, 0], [0.05, -1.59, 0], [0, 0, -1.05]]}, {"site": "F4", "mean": -1.18, "tensor": [[-1.24, -0.15, 0], [-0.15, -1.25, 0], [0, 0, -1.05]]}, {"site": "F5", "mean": -1.15, "tensor": [[-1.51, 0.12, 0], [0.17, -1.23, 0], [0, 0, -0.71]]}, {"site": "F6", "mean": -1.13, "tensor": [[-0.99, 0.06, -0.07], [0.08, -1.35, 0.06], [-0.07, 0.06, -1.04]]}, {"site": "F7", "mean": -1.15, "tensor": [[-1.1, 0.13, 0.14], [0.13, -0.97, -0.14], [0.14, -0.14, -1.37]]}, {"site": "F8", "mean": -1.13, "tensor": [[-1.03, -0.04, -0.19], [-0.03, -1.03, -0.19], [-0.21, -0.21, -1.34]]}], "infrared_active_frequencies_cm-1": [39, 52, 53, 74, 80, 97, 100, 103, 111, 125, 131, 132, 145, 149, 151, 154, 166, 192, 206, 223, 236, 257, 293, 309, 315, 321, 336, 340, 370, 382, 392, 401, 414, 421, 444, 536, 541, 555, 580, 596, 627, 675], "permittivity_that_each_adds": null, "other_optical_frequencies_cm-1": [-44, 32, 50, 63, 66, 77, 78, 79, 79, 87, 89, 95, 98, 105, 110, 117, 122, 124, 124, 126, 134, 136, 145, 149, 150, 154, 156, 167, 167, 181, 189, 202, 202, 204, 208, 216, 216, 221, 241, 247, 256, 256, 297, 304, 307, 311, 325, 326, 337, 338, 339, 352, 358, 372, 376, 383, 387, 395, 396, 412, 424, 425, 426, 435, 440, 528, 544, 550, 551, 553, 556, 574, 590, 636, 638, 647], "highest_polar_longitudinal_frequency_cm-1": 701}, "ground_state": {"method": "r²SCAN", "program": "dft", "energy_above_hull_meV_per_atom": 13, "magnetic_order": "none"}, "notes_on_the_results": {"notes": ["The static permittivity is too unsure to count as a result. A vibration at Γ is imaginary, at 44i cm⁻¹, so in r²SCAN the crystal would distort, unless zero-point motion or heat holds it. The ions' response holds only at a minimum. As calculated, the static permittivity would be 10.4 in the plane of a and b and 8.93 along c, with a mean of 9.91.", "The lowest optical vibration's kinetic energy is 70% F and 30% Ba, and the highest one's 60% Al and 39% F.", "By site, the lowest vibration's kinetic energy is 27% Ba1, 21% F8, 17% F5, 16% F7 and 10% F4.", "The structure's symmetry forbids piezoelectricity."]}, "run_times": {"this_property": ["r²SCAN DFPT Γ-point phonons, permittivity and Born charges with their ground state (54 atoms, 3×3×3 k-mesh, further k-points of its own for the field's response): 3.6 min on 16 vCPUs (AMD EPYC)."]}}